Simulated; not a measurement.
{"formula": "VPt6Sn", "space_group": "P4/mmm", "property": "electric field gradients and quadrupole couplings", "method": {"name": "r²SCAN", "program": "dft", "known_error": "These runs use the DFT code's usual PAW data, as the ground state did."}, "notes": ["The gradients are for atoms at rest. Vzz is the tensor's principal value of largest size. A coupling is the size of eQVzz/h, for the isotope's tabulated quadrupole moment Q (Stone, IAEA, INDC(NDS)-0833, 2021). A site's number counts its element's sites in the structure's order.", "Spin–orbit coupling is left out, which can move the gradients at and beside Pt and Sn. In our tests it moved some heavy elements' by next to nothing, and Bi's in Bi₂Se₃ by over half.", "The gradients are those of the magnetic state, whose order, uneven filling of the orbitals or slight distortion can give a site a gradient or an asymmetry that the structure's symmetry forbids. Where it makes a site's atoms differ, the largest is given. An NQR line leaves out the hyperfine field of that order, which would split it.", "The remaining notes are on the crystal's structure and ground state.", "r²SCAN can give a metal moments that are too large, or that the real one lacks, and can choose the wrong order."], "caution": "Some of these results are doubtful; see the notes after them.", "structure": {"cell": {"a": 3.953, "c": 7.97}, "sites": [["V", "1a", 0, 0, 0], ["Pt", "1c", 0.5, 0.5, 0], ["Pt", "1d", 0.5, 0.5, 0.5], ["Pt", "4i", 0, 0.5, 0.238], ["Sn", "1b", 0, 0, 0.5]], "relaxed_in": "r²SCAN", "starting_structure": "a calculated one from the Alexandria database"}, "values": {"sites": {"V": {"Vzz_1e21_V_per_m2": -3.19, "asymmetry": 0.0, "isotope": "51V", "quadrupole_coupling_size_MHz": 4.02, "highest_NQR_line_MHz": 0.86}, "Pt1": {"Vzz_1e21_V_per_m2": -8.64, "asymmetry": 0.0, "Vzz_axis": "along c"}, "Pt2": {"Vzz_1e21_V_per_m2": -15.8, "asymmetry": 0.0, "Vzz_axis": "along c"}, "Pt3": {"Vzz_1e21_V_per_m2": -12.8, "asymmetry": 0.02, "Vzz_axis": "at right angles to c"}, "Sn": {"Vzz_1e21_V_per_m2": 2.54, "asymmetry": 0.0}}}, "ground_state": {"method": "r²SCAN", "program": "dft", "energy_above_hull_meV_per_atom": 3, "magnetic_order": "antiferromagnetic", "kind_of_order_is_decided_in_this_method": false}, "notes_on_the_results": {"notes": ["By Löwdin's projections in the DFT code, Pt1's d orbitals hold 8.96 electrons, and dxy + dx²−y² − (dxz + dyz)/2 − dz² is −0.01, with z along the axis of Vzz; Pt2's d orbitals hold 9.08 electrons, and dxy + dx²−y² − (dxz + dyz)/2 − dz² is 0.00, with z along the axis of Vzz; Pt3's d orbitals hold 9.01 electrons, and dxy + dx²−y² − (dxz + dyz)/2 − dz² is +0.01, with z along the axis of Vzz. These counts move charge from anions to cations, so they compare only between sites with like neighbours, and to about 0.03 electron. A positive imbalance makes Vzz more positive, but uneven p orbitals, which aren't counted, often outweigh it.", "The gradient at Pt1, Pt2 and Pt3 is what is left of large parts that cancel.", "At V and Sn, a coarser mesh of k-points may change the gradient by up to a quarter, or by 0.04 × 10²¹ V/m² where it is small.", "We haven't compared a gradient at Pt1, Pt2 and Pt3 with measurement, so the known error doesn't cover it.", "The remaining notes are on the crystal's structure and ground state.", "The magnetic order is undecided, since the lowest states are too close to rank with confidence."]}, "run_times": {"this_property": ["r²SCAN single point with electric field gradients (16 atoms, 768 k-points, spin-polarised): 99 s on 16 vCPUs (Intel Xeon).", "r²SCAN single point with electric field gradients on a coarser k-mesh as a check (16 atoms, 392 k-points, spin-polarised): 4.7 min on 4 vCPUs (Intel Xeon).", "r²SCAN single point (16 atoms, 392 k-points, spin-polarised): 49 s on 16 vCPUs (AMD EPYC).", "Together these used 58 vCPU-minutes."]}}